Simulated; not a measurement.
{"formula": "Y2NpO6", "space_group": "P4_2/mnm", "property": "effective masses", "method": {"name": "r²SCAN without spin–orbit coupling or phonons, as the bare bands' conductivity masses, averaged over each edge's carriers at 300 K", "program": "The DFT code and BoltzTraP2 26.3.1"}, "notes": ["A carrier's mass is the harmonic mean over directions.", "The distance to the next band is the least at one k-point, among the states within 0.1 eV of the edge.", "A density-of-states mass is that of one band with both spins which would hold as many carriers.", "The moments are held in their order, which a real crystal may have lost at 300 K. Another order, even of nearly the same energy, can halve or double a heavy mass.", "Values are capped at 50 mₑ. A heavier mass is only rough, and the interpolation's noise can make it far too light.", "In reality an actinide's 5f bands are much changed by spin–orbit coupling and by correlation, which are left out, so the figures for any edge that is made of them are only a rough guide.", "Coordinates of k are in the reciprocal axes of the conventional cell.", "The remaining notes are on the crystal's structure and ground state.", "A partly filled 5f shell has several states in r²SCAN, and a calculation can end in one that is up to 0.1 eV per atom above the lowest, with another gap and another ranking of the magnetic orders.", "The ground state's moments on neptunium are the spins alone, without the orbital moments that spin–orbit coupling brings. The real moments on neptunium, and their order, may be quite different, or they may vanish.", "r²SCAN puts the filled 5f levels of neptunium too high and the empty ones too low, so the real gap may be much wider than r²SCAN's, as it was by 1.5 to 2 eV in our tests of three dioxides.", "With spin–orbit coupling a gap in r²SCAN is usually too narrow, so it needn't be nearer the real one than the gap without.", "r²SCAN can choose the wrong magnetic order, or give one to a crystal that really has none."], "caution": "Some of these results are doubtful; see the notes after them.", "structure": {"cell": {"a": 5.045, "c": 10.355}, "sites": [["Y", "4e", 0, 0, 0.3338], ["Np", "2a", 0, 0, 0], ["O", "4f", 0.2906, 0.2906, 0], ["O", "8j", 0.3149, 0.3149, 0.3456]], "relaxed_in": "r²SCAN", "starting_structure": "a calculated one from the Alexandria database"}, "values": {"electron_mass_mₑ": 5.3, "electron_masses_by_direction_mₑ": {"in the ab plane": 7.7, "along c": 3.3}, "electron_density_of_states_mass_mₑ": 3.2, "effective_density_of_conduction_states_at_300_K_per_cm3": 1.5e+20, "conduction_bottom_at": "Γ", "distance_to_the_next_conduction_band_of_its_spin_eV": 0.03, "distance_to_the_conduction_bottom_of_the_other_spin_eV": 0.09, "hole_mass_mₑ": "over 50", "hole_masses_by_direction_mₑ": {"in the ab plane": "over 50", "along c": "over 50"}, "hole_density_of_states_mass_mₑ": 27, "effective_density_of_valence_states_at_300_K_per_cm3": 3.6e+21, "valence_top_at": "near k = (0.17, 0.17, 0)", "distance_to_the_next_valence_band_of_its_spin_eV": 0.0, "distance_to_the_valence_top_of_the_other_spin_eV": 0.64}, "ground_state": {"method": "r²SCAN", "program": "dft", "energy_above_hull_meV_per_atom": 0, "magnetic_order": "ferromagnetic", "kind_of_order_is_decided_in_this_method": false}, "notes_on_the_results": {"notes": ["The valence band comes within 0.02 eV of its top at Γ too.", "Holes, whose edge lies at a point near k = (0.17, 0.17, 0): 58 mₑ in the ab plane and 4500 along c, with a harmonic mean of 87. Their band comes within 0.02 eV of that edge at Γ, where the gap counts as direct. Their density-of-states mass, that of one band with both spins which would hold as many carriers as all their valleys do, is 27.3 mₑ. At the edge's own wavevector, the next band of its spin lies 0.03 eV lower. Among the states within 0.1 eV of the edge, that vertical distance falls to zero. The other spin's edge lies about 0.64 eV lower.", "The gap of these bands, 2.04 eV, is well under HSE06's, 3.72, so their edges may be other states than the real ones, or have other shapes.", "The remaining notes are on the crystal's structure and ground state.", "The magnetic order is undecided, since the lowest states are too close to rank with confidence."], "on_the_method": {"known_error": "We have no test on magnets or on bands as narrow as its electrons' and holes', whose masses depend strongly on the functional, and whose real carriers often hop as small polarons."}}, "run_times": {"this_property": ["r²SCAN single point with band energies, 5 runs (18 atoms, 144 k-points, spin-polarised): from 26 s (bands at 141 k-points) to 96 s (bands at 320 k-points) on 16 vCPUs, summing to 4.1 min.", "r²SCAN single point with band energies (18 atoms, 144 k-points, bands at 1 k-point, spin-polarised): 77 s on 4 vCPUs (Intel Xeon).", "BoltzTraP2, band interpolation and Boltzmann transport (18 atoms, 15 bands, 184 irreducible k-points): 7 s on 4 vCPUs (AMD EPYC).", "Together these used 71 vCPU-minutes."]}}